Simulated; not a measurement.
{"series": "Ions by the loss of Me from MMe2Cl, in the gas", "what_changes": "the central atom, M", "about": "These values are gathered from the members' own records, and the series may have further members that aren't given here. A pair of members is compared in the methods that have both. The methods disagree on it if two put it in opposite orders, each by more than any stated margin, and it's otherwise too close to tell if one is within that margin. Signs are counted likewise. A percentage is null where the mean size is within the margin. Agreement between methods doesn't show that they're right.", "quantities": [{"quantity": "the threshold at 0 K of dissociative attachment, with the electron on what is lost, in eV", "methods_and_checks": ["A threshold is the least energy that an electron has to bring for the parts at rest, with no barrier or resonance calculated, and a negative one means that the step gives out energy. Single points in PySCF, in a triple-zeta basis with diffuse functions (quadruple zeta for CCSD(T)), on ωB97X-D3(BJ) structures, with a shared spin–orbit shift and, unless the value is vertical, zero-point energy. A member may never have been made. Each ion has the lowest form that any start reached. Other isomers weren't searched for, and may lie lower. Thresholds of attachment aren't checked against measurements."], "members": [{"member": "e⁻ + BMe2Cl → BMeCl + CH3⁻", "ωB97M-V": 4.5, "PBE0-D3(BJ)": 4.43, "r²SCAN-D4": 4.26, "B2GP-PLYP-D3(BJ)": 4.44, "CCSD(T)": 4.39}, {"member": "e⁻ + AlMe2Cl → AlMeCl + CH3⁻", "ωB97M-V": 3.58, "PBE0-D3(BJ)": 3.47, "r²SCAN-D4": 3.39, "B2GP-PLYP-D3(BJ)": 3.51, "CCSD(T)": 3.49}, {"member": "e⁻ + GaMe2Cl → GaMeCl + CH3⁻", "ωB97M-V": 3.15, "PBE0-D3(BJ)": 3.17, "r²SCAN-D4": 3.07, "B2GP-PLYP-D3(BJ)": 3.2, "CCSD(T)": 3.18}, {"member": "e⁻ + InMe2Cl → InMeCl + CH3⁻", "ωB97M-V": 2.65, "PBE0-D3(BJ)": 2.63, "r²SCAN-D4": 2.51, "B2GP-PLYP-D3(BJ)": 2.64, "CCSD(T)": 2.62}, {"member": "e⁻ + SiMe2Cl → SiMeCl + CH3⁻", "ωB97M-V": 2.23, "PBE0-D3(BJ)": 2.61, "r²SCAN-D4": 2.64, "B2GP-PLYP-D3(BJ)": 2.45, "CCSD(T)": 2.3}, {"member": "e⁻ + GeMe2Cl → GeMeCl + CH3⁻", "ωB97M-V": 1.61, "PBE0-D3(BJ)": 1.84, "r²SCAN-D4": 1.83, "B2GP-PLYP-D3(BJ)": 1.75, "CCSD(T)": 1.65}], "agreement": {"margin": 0.05, "all methods": {"on_each_member's_sign": {"agree": 6, "disagree": 0}, "on_each_pair's_order": {"agree": 14, "disagree": 1}}, "PBE0-D3(BJ) against ωB97M-V": {"on_each_member's_sign": {"agree": 6, "disagree": 0}, "on_each_pair's_order": {"agree": 14, "disagree": 0, "too_close_to_tell": 1}, "mean_difference": 0.0717, "mean_absolute_difference_as_percent_of_the_mean_size": 4.7, "mean_absolute_difference_in_changes_between_members_as_percent_of_their_mean_size": 17.8}, "r²SCAN-D4 against ωB97M-V": {"on_each_member's_sign": {"agree": 6, "disagree": 0}, "on_each_pair's_order": {"agree": 14, "disagree": 1}, "mean_difference": -0.00333, "mean_absolute_difference_as_percent_of_the_mean_size": 7.2, "mean_absolute_difference_in_changes_between_members_as_percent_of_their_mean_size": 23.9}, "B2GP-PLYP-D3(BJ) against ωB97M-V": {"on_each_member's_sign": {"agree": 6, "disagree": 0}, "on_each_pair's_order": {"agree": 15, "disagree": 0}, "mean_difference": 0.045, "mean_absolute_difference_as_percent_of_the_mean_size": 3.1, "mean_absolute_difference_in_changes_between_members_as_percent_of_their_mean_size": 11.1}, "CCSD(T) against ωB97M-V": {"on_each_member's_sign": {"agree": 6, "disagree": 0}, "on_each_pair's_order": {"agree": 15, "disagree": 0}, "mean_difference": -0.015, "mean_absolute_difference_as_percent_of_the_mean_size": 2.1, "mean_absolute_difference_in_changes_between_members_as_percent_of_their_mean_size": 7.1}}}, {"quantity": "the threshold at 0 K of dissociative ionisation, in eV", "methods_and_checks": ["A threshold is the least energy that an electron has to bring for the parts at rest, with no barrier or resonance calculated, and a negative one means that the step gives out energy. Single points in PySCF, in a triple-zeta basis with diffuse functions (quadruple zeta for CCSD(T)), on ωB97X-D3(BJ) structures, with a shared spin–orbit shift and, unless the value is vertical, zero-point energy. A member may never have been made. Each ion has the lowest form that any start reached. Other isomers weren't searched for, and may lie lower. The check that follows covers only the members that are marked as within it. On 16 measured thresholds of dissociative ionisation (of halomethanes, three hydrides and three carbonyls), ωB97M-V is off by a mean of 0.25 eV (2.1%), which passes the limit of 3% that was set beforehand, as do its trends."], "members": [{"member": "e⁻ + BMe2Cl → BMeCl⁺ + CH3 + 2 e⁻", "ωB97M-V": 11.08, "PBE0-D3(BJ)": 11.11, "r²SCAN-D4": 10.92, "B2GP-PLYP-D3(BJ)": 11.03, "CCSD(T)": 11.14}, {"member": "e⁻ + AlMe2Cl → AlMeCl⁺ + CH3 + 2 e⁻", "ωB97M-V": 10.45, "PBE0-D3(BJ)": 10.42, "r²SCAN-D4": 10.32, "B2GP-PLYP-D3(BJ)": 10.37, "CCSD(T)": 10.49}, {"member": "e⁻ + GaMe2Cl → GaMeCl⁺ + CH3 + 2 e⁻", "ωB97M-V": 10.16, "PBE0-D3(BJ)": 10.09, "r²SCAN-D4": 10.03, "B2GP-PLYP-D3(BJ)": 10.09, "CCSD(T)": 10.23}, {"member": "e⁻ + InMe2Cl → InMeCl⁺ + CH3 + 2 e⁻", "ωB97M-V": 9.62, "PBE0-D3(BJ)": 9.5, "r²SCAN-D4": 9.41, "B2GP-PLYP-D3(BJ)": 9.51, "CCSD(T)": 9.63}, {"member": "e⁻ + SiMe2Cl → SiMeCl⁺ + CH3 + 2 e⁻", "ωB97M-V": 10.85, "PBE0-D3(BJ)": 10.94, "r²SCAN-D4": 10.8, "B2GP-PLYP-D3(BJ)": 10.86, "CCSD(T)": 10.98}, {"member": "e⁻ + GeMe2Cl → GeMeCl⁺ + CH3 + 2 e⁻", "ωB97M-V": 10.44, "PBE0-D3(BJ)": 10.44, "r²SCAN-D4": 10.33, "B2GP-PLYP-D3(BJ)": 10.44, "CCSD(T)": 10.56}], "agreement": {"margin": 0.05, "all methods": {"on_each_member's_sign": {"agree": 6, "disagree": 0}, "on_each_pair's_order": {"agree": 14, "disagree": 0, "too_close_to_tell": 1}}, "PBE0-D3(BJ) against ωB97M-V": {"on_each_member's_sign": {"agree": 6, "disagree": 0}, "on_each_pair's_order": {"agree": 14, "disagree": 0, "too_close_to_tell": 1}, "mean_difference": -0.0167, "mean_absolute_difference_as_percent_of_the_mean_size": 0.5, "mean_absolute_difference_in_changes_between_members_as_percent_of_their_mean_size": 14.7}, "r²SCAN-D4 against ωB97M-V": {"on_each_member's_sign": {"agree": 6, "disagree": 0}, "on_each_pair's_order": {"agree": 14, "disagree": 0, "too_close_to_tell": 1}, "mean_difference": -0.132, "mean_absolute_difference_as_percent_of_the_mean_size": 1.3, "mean_absolute_difference_in_changes_between_members_as_percent_of_their_mean_size": 10.1}, "B2GP-PLYP-D3(BJ) against ωB97M-V": {"on_each_member's_sign": {"agree": 6, "disagree": 0}, "on_each_pair's_order": {"agree": 14, "disagree": 0, "too_close_to_tell": 1}, "mean_difference": -0.05, "mean_absolute_difference_as_percent_of_the_mean_size": 0.5, "mean_absolute_difference_in_changes_between_members_as_percent_of_their_mean_size": 9.2}, "CCSD(T) against ωB97M-V": {"on_each_member's_sign": {"agree": 6, "disagree": 0}, "on_each_pair's_order": {"agree": 14, "disagree": 0, "too_close_to_tell": 1}, "mean_difference": 0.0717, "mean_absolute_difference_as_percent_of_the_mean_size": 0.7, "mean_absolute_difference_in_changes_between_members_as_percent_of_their_mean_size": 9.1}}}, {"quantity": "the threshold at 0 K of dissociative attachment, with the electron on what remains, in eV", "methods_and_checks": ["A threshold is the least energy that an electron has to bring for the parts at rest, with no barrier or resonance calculated, and a negative one means that the step gives out energy. Single points in PySCF, in a triple-zeta basis with diffuse functions (quadruple zeta for CCSD(T)), on ωB97X-D3(BJ) structures, with a shared spin–orbit shift and, unless the value is vertical, zero-point energy. A member may never have been made. Each ion has the lowest form that any start reached. Other isomers weren't searched for, and may lie lower. Thresholds of attachment aren't checked against measurements."], "members": [{"member": "e⁻ + BMe2Cl → BMeCl⁻ + CH3", "ωB97M-V": 3.87, "PBE0-D3(BJ)": 3.92, "r²SCAN-D4": 3.76, "B2GP-PLYP-D3(BJ)": 3.88, "CCSD(T)": 3.74}, {"member": "e⁻ + AlMe2Cl → AlMeCl⁻ + CH3", "ωB97M-V": 2.04, "PBE0-D3(BJ)": 1.98, "r²SCAN-D4": 1.94, "B2GP-PLYP-D3(BJ)": 2.02, "CCSD(T)": 1.96}, {"member": "e⁻ + GaMe2Cl → GaMeCl⁻ + CH3", "ωB97M-V": 1.29, "PBE0-D3(BJ)": 1.32, "r²SCAN-D4": 1.19, "B2GP-PLYP-D3(BJ)": 1.32, "CCSD(T)": 1.31}, {"member": "e⁻ + InMe2Cl → InMeCl⁻ + CH3", "ωB97M-V": 0.59, "PBE0-D3(BJ)": 0.55, "r²SCAN-D4": 0.39, "B2GP-PLYP-D3(BJ)": 0.49, "CCSD(T)": 0.51}, {"member": "e⁻ + SiMe2Cl → SiMeCl⁻ + CH3", "ωB97M-V": 1.56, "PBE0-D3(BJ)": 1.6, "r²SCAN-D4": 1.49, "B2GP-PLYP-D3(BJ)": 1.59, "CCSD(T)": 1.53}, {"member": "e⁻ + GeMe2Cl → GeMeCl⁻ + CH3", "ωB97M-V": 0.69, "PBE0-D3(BJ)": 0.72, "r²SCAN-D4": 0.57, "B2GP-PLYP-D3(BJ)": 0.71, "CCSD(T)": 0.69}], "agreement": {"margin": 0.05, "all methods": {"on_each_member's_sign": {"agree": 6, "disagree": 0}, "on_each_pair's_order": {"agree": 15, "disagree": 0}}, "PBE0-D3(BJ) against ωB97M-V": {"on_each_member's_sign": {"agree": 6, "disagree": 0}, "on_each_pair's_order": {"agree": 15, "disagree": 0}, "mean_difference": 0.00833, "mean_absolute_difference_as_percent_of_the_mean_size": 2.5, "mean_absolute_difference_in_changes_between_members_as_percent_of_their_mean_size": 3.8}, "r²SCAN-D4 against ωB97M-V": {"on_each_member's_sign": {"agree": 6, "disagree": 0}, "on_each_pair's_order": {"agree": 15, "disagree": 0}, "mean_difference": -0.117, "mean_absolute_difference_as_percent_of_the_mean_size": 7.0, "mean_absolute_difference_in_changes_between_members_as_percent_of_their_mean_size": 3.5}, "B2GP-PLYP-D3(BJ) against ωB97M-V": {"on_each_member's_sign": {"agree": 6, "disagree": 0}, "on_each_pair's_order": {"agree": 15, "disagree": 0}, "mean_difference": -0.005, "mean_absolute_difference_as_percent_of_the_mean_size": 2.1, "mean_absolute_difference_in_changes_between_members_as_percent_of_their_mean_size": 3.9}, "CCSD(T) against ωB97M-V": {"on_each_member's_sign": {"agree": 6, "disagree": 0}, "on_each_pair's_order": {"agree": 15, "disagree": 0}, "mean_difference": -0.05, "mean_absolute_difference_as_percent_of_the_mean_size": 3.4, "mean_absolute_difference_in_changes_between_members_as_percent_of_their_mean_size": 5.0}}}]}